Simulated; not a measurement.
{"step": "Al(CH3)ClF* → AlClF* + CH3*", "face": "RuAl(100)", "about": "Part of a network of reactions for the thermal atomic layer deposition of RuAl on itself. The slab was cut from the crystal at rev-vdW-DF2's lattice (a = 2.993 Å), and is 8.8 Å thick, with its lowest 57% of atoms held and Al outermost. In rev-vdW-DF2 it had the lowest surface energy of 8 endings of 5 low-index faces that aren't polar, each in its smallest cell, at chemical potentials midway between those of the film's equilibria with its two neighbouring solids. In rev-vdW-DF2's tests of this slab with Cl, CO and an adatom, a finer k-mesh than the energies' moved an energy of adsorption by up to 0.02 eV (0.9%), a wider cell (where the site was the same) by 0.02 eV (0.9%), and more held layers by 0.02 eV (1.2%), where the percentages are of those energies' mean size.", "method": "Plane-wave PAW DFT in our DFT code. rev-vdW-DF2 made the structures and vibrations, from starts that learned potentials proposed, and r²SCAN+rVV10, optB88-vdW and RPBE are single points on those structures. optB88-vdW is close kin to rev-vdW-DF2, so their agreement shows little, and RPBE has no dispersion, so it binds large fragments too weakly. A star marks what is adsorbed. Each fragment is alone in its cell on a clean face, where a film that grows is crowded and rough. Energies are electronic, with no zero-point energy unless they say so. The slab is Al48Ru36, with its lowest 48 atoms held, in a cell of 1.07 nm² by 27.5 Å, with a dipole correction. Its k-mesh is 2×2 shifted for structures and 3×3 for energies, which are extrapolated from a Gaussian smearing of 0.2 eV. Each energy had a search for lower electronic states. rev-vdW-DF2's also tested for a magnet, and the other methods have spin only where it found one. Wavenumbers are with the slab held still, so by the reduced mass the stretch of a bond to one of its atoms is too low, by up to about half where that atom is much the lighter. Reactants and products are each at their lowest found, and apart, from runs that aren't among those timed here. Free molecules and solids were relaxed in rev-vdW-DF2 too, in cells and meshes of their own, and each method has one cutoff for them and the slab. Atoms count as bonded within 1.22 times the sum of their covalent radii plus 0.1 Å, and hollows of different stacking aren't told apart.", "search": "The learned potential PET-MAD began 18 scans and 40 guesses with the bonds half made, and refined the lowest, which it also tried at 24 other places. Another learned potential climbed from 32 copies of the lowest tops. A second search began from a low pose of Al(CH3)ClF* that DFT had relaxed, and DFT also tried pulling that apart. DFT tried 3 of the lowest paths, and a lower one may exist. Moves between sites and conformers are taken to be faster than the step. One calculator jumped between all these structures, which is the likely cause of any warning on its trajectory's energy.", "known_errors": ["Against 15 barriers of small molecules on Ru, Rh, Ir and NiAl, derived from measurements (three are those of functionals that match molecular beams, one of them RPBE), the mean absolute error was 0.41 eV (46% of the mean size) in rev-vdW-DF2, 0.50 (55%) in r²SCAN+rVV10, 0.35 (39%) in optB88-vdW and 0.16 (18%) in RPBE. On average rev-vdW-DF2 put the 7 from the gas 0.56 eV (77%) too low, the 5 splittings on the surface 0.29 eV (31%) too low and the 3 recombinations 0.28 eV (22%) too high. In rev-vdW-DF2, 29 differences between them of over 0.2 eV (0.87 on average) were 58% off, and 86% had the right sign. So rev-vdW-DF2 missed our pass mark (0.2 eV and 25%, with differences under 50% off and 85% right in sign). RPBE met it. Trends between faces are barely tested. No measured case had a halogen, a precursor or a large ligand, or was on Mo or a silicide.", "In all 26 whole reactions that were checked against tabulated enthalpies (of metal halides, carbonyls and RuO₄), all four methods put the way from the gaseous precursor to the film too far uphill, by a mean 1.6 to 1.9 eV a molecule (47% to 57% of the mean size). Their spread doesn't show this error, and how it's shared among the steps is unknown.", "A random 162 steps were searched again on PET-MAD alone, about three times as hard and from another seed. In rev-vdW-DF2 its top was over 0.1 eV lower (about 14% of a typical barrier) in 24, and that much higher in 11. Only 10 of the lower ones were converged saddles that lead to the products, and those were at most 0.5 eV lower.", "As a test of the program alone, VASP made r²SCAN+rVV10 single points on the same structures for 1099 steps of smaller fragments without spin. Its barriers differed from our DFT code's by a mean 0.004 eV (0.6% of their mean size), and by at most 0.03."], "outcome": "On the lowest proposed path DFT found no saddle, and its start relaxed straight to the products. The top is no stationary point: DFT relaxed it with its reacting coordinates held where PET-MAD's path was highest, and with springs on any other bond within the adsorbate that was about to part.", "top_above_the_reactants_eV": {"r²SCAN+rVV10": 1.49, "optB88-vdW": 1.05, "RPBE": 0.94}, "top_above_the_free_molecule_eV": {"r²SCAN+rVV10": -1.05, "optB88-vdW": -1.33, "RPBE": -0.61, "signs": "agree"}, "reaction_energy_eV": {"rev-vdW-DF2": 0.73, "r²SCAN+rVV10": 1.14, "optB88-vdW": 0.69, "RPBE": 0.71, "range": "0.45 eV, 55% of their mean size (0.45 eV without RPBE)", "signs": "agree"}, "rates": {"about": "By transition-state theory, at kT/h over the highest in free energy of the top and the two sides, with no tunnelling, diffusion or count of equivalent paths. Where two fragments meet, a constant is per site, and is to be multiplied by both coverages. The adsorbate's atoms vibrate harmonically on a rigid slab, with imaginary modes and those under 50 cm⁻¹ raised to that, which understates the entropy of what is loosely bound.", "°C": [200, 300, 400], "forward": {"rev-vdW-DF2_zero_point_change_to_the_top_eV": -0.03, "rev-vdW-DF2_prefactor_over_the_top_at_300_°C_per_s": "7.0e+12", "log10_rate_constant_per_s": {"rev-vdW-DF2": [1.4, 3.4, 4.8], "r²SCAN+rVV10": [-2.7, 0.0, 2.0], "optB88-vdW": [2.0, 4.0, 5.3], "RPBE": [3.1, 4.9, 6.1], "range": [5.8, 4.9, 4.1], "range_without_RPBE": [4.7, 4.0, 3.3]}}, "backward": {"rev-vdW-DF2_zero_point_change_to_the_top_eV": 0.0, "rev-vdW-DF2_prefactor_over_the_top_at_300_°C_per_s": "7.4e+11", "log10_rate_constant_per_s": {"rev-vdW-DF2": [7.8, 8.5, 9.0], "r²SCAN+rVV10": [8.1, 8.8, 9.2], "optB88-vdW": [8.1, 8.7, 9.2], "RPBE": [9.4, 9.8, 10.1], "range": [1.6, 1.3, 1.1], "range_without_RPBE": [0.3, 0.3, 0.2]}}, "from_the_gas": {"about": "Of an ideal gas that is trapped at every collision, and then either leaves or takes this step, on 15 sites a nm².", "collisions_per_site_and_s_at_10_Pa": [8200.0, 7500.0, 6900.0], "log10_chance_per_collision": {"rev-vdW-DF2": [0.0, 0.0, 0.0], "r²SCAN+rVV10": [0.0, 0.0, 0.0], "optB88-vdW": [0.0, 0.0, 0.0], "RPBE": [-0.1, -0.4, -1.0], "range": [0.1, 0.4, 1.0], "range_without_RPBE": [0.0, 0.0, 0.0]}}}, "in_rev-vdW-DF2": {"apart": {"Al(CH3)ClF*": "Al to 4 Al and 1 Ru; Cl to 1 Al; F to 1 Al", "AlClF*": "Al to 2 Al; Cl to 1 Al; F to 1 Al", "CH3*": "C to 1 Al"}, "along_the_path": {"top": {"eV_against_the_top_on_the_structures_mesh": 0.0, "parting_Al1–C2_Å": 3.22, "bonded": "Al to 2 Al; C to 1 Al; F to 1 Al"}, "after": {"eV_against_the_top_on_the_structures_mesh": -0.02, "parting_Al1–C2_Å": 3.28, "bonded": "Al to 2 Al; C to 1 Al; F to 1 Al"}}, "at_the_top": {"bonds_to_the_slab_Å": {"Al1–Al(s)": [2.54, 3.11], "C2–Al(s)": [2.02], "F7–Al(s)": [1.89]}, "own_bonds_Å": {"C2–H5": 1.1, "Al1–Cl6": 2.13, "Al1–F7": 1.85}, "bader_charge_e": -1.63, "bader_charges_e": {"Al1": 0.96, "C2": -0.69, "H3": -0.02, "H4": -0.06, "H5": -0.03, "Cl6": -0.82, "F7": -0.97}, "work_function_eV": {"clean": 3.36, "with_it": 4.47}, "largest_move_of_a_slab_atom_Å": 0.32, "wavenumbers_cm-1": "10i 55 93 109 134 136 163 172 179 343 434 447 511 564 607 1159 1386 1396 2864 2925 2966", "structure_Å": "Al1 0.00 0.00 2.49; C2 2.43 2.11 2.34; H3 3.06 2.92 2.75; H4 1.42 2.31 2.73; H5 2.79 1.17 2.81; Cl6 -0.57 -0.55 4.47; F7 -1.37 1.15 2.00; Al(s) -1.58 1.26 0.13; Al(s) 0.91 -0.44 0.16; Al(s) 2.50 2.06 0.32"}}, "notes": ["Another path has a saddle in rev-vdW-DF2, at +0.43 eV from this top.", "No barrier was sought between the gas and its adsorbed state."], "run_times": ["a search for a fragment's poses with the learned potential PET-MAD (91 atoms): 238 s on 16 vCPUs (AMD EPYC).", "a search for a step's saddles with the learned potential PET-MAD, 2 runs (91 atoms): 898 to 925 s each on 16 vCPUs (AMD EPYC, Intel Xeon).", "rev-vdW-DF2 search for a saddle and its ends in our DFT code, with the learned potential PET-MAD choosing the steps, 4 runs (91 atoms): 346 to 2,154 s each on 16 vCPUs (AMD EPYC, Intel Xeon).", "rev-vdW-DF2 relaxation of a slab in our DFT code (84 atoms): 28 s on 16 vCPUs (AMD EPYC).", "rev-vdW-DF2 single point on a slab in our DFT code, with a search for lower electronic states, 3 runs (84 to 91 atoms): 16 to 222 s each on 16 vCPUs (AMD EPYC).", "r²SCAN+rVV10 single point on a slab in our DFT code, with a search for lower electronic states, 2 runs (84 to 91 atoms): 105 to 122 s each on 16 vCPUs (AMD EPYC).", "optB88-vdW single point on a slab in our DFT code, with a search for lower electronic states, 2 runs (84 to 91 atoms): 30 to 43 s each on 16 vCPUs (AMD EPYC).", "RPBE single point on a slab in our DFT code, with a search for lower electronic states, 2 runs (84 to 91 atoms): 25 to 29 s each on 16 vCPUs (AMD EPYC).", "searches for saddles and their ends with a learned potential, and not DFT (91 atoms): 34 s on one shared H100.", "rev-vdW-DF2 force constants of an adsorbate by finite differences in our DFT code, 2 runs (91 atoms): 199 to 273 s each on 16 vCPUs (AMD EPYC)."]}